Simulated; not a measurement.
{"formula": "CuC14O4N4H12", "space_group": "C2/c", "property": "a calculation that gave no result", "of": {"calculation": "magnetocrystalline anisotropy", "settings": {"functional": "r2SCAN", "self-consistent": false}}, "method": {"name": "magnetocrystalline anisotropy, for the crystal as relaxed in r²SCAN+rVV10", "program": "dft"}, "notes": ["The remaining notes are on the crystal's structure and ground state.", "r²SCAN binds monovalent Cu in oxides too weakly against divalent Cu and the metal, by about 0.1 eV for each Cu atom in our test against measurement. So it makes Cu₂O unstable against CuO and Cu, though the real one is stable.", "Without a U, the gap in r²SCAN+rVV10 of a compound with moments on an open d shell can be several times too narrow.", "r²SCAN+rVV10 can choose the wrong magnetic order, or give one to a crystal that really has none."], "caution": "The crystal's structure or ground state is in some doubt; see the notes after the results.", "structure": {"cell": {"a": 21.352, "b": 5.137, "c": 13.875, "beta": 116.45}, "sites": [["Cu", "4a", 0, 0, 0], ["C", "8f", 0.0327, 0.4508, 0.1465], ["C", "8f", 0.1121, 0.0627, 0.4565], ["C", "8f", 0.1272, 0.2339, 0.1786], ["C", "8f", 0.146, 0.4358, 0.2498], ["C", "8f", 0.1835, 0.1601, 0.4792], ["C", "8f", 0.2098, 0.3867, 0.5393], ["C", "8f", 0.2241, 0.0252, 0.4402], ["O", "8f", 0.0832, 0.1111, 0.8883], ["O", "8f", 0.0854, 0.1674, 0.5133], ["N", "8f", 0.0563, 0.2456, 0.1141], ["N", "8f", 0.0858, 0.4299, 0.7284], ["H", "8f", 0.0206, 0.5182, 0.3878], ["H", "8f", 0.0822, 0.2782, 0.774], ["H", "8f", 0.1587, 0.0803, 0.1702], ["H", "8f", 0.1779, 0.4913, 0.5689], ["H", "8f", 0.1958, 0.4888, 0.3142], ["H", "8f", 0.2028, 0.1494, 0.8935]], "relaxed_in": "r²SCAN+rVV10", "starting_structure": "a measured one from the Crystallography Open Database"}, "ground_state": {"method": "r²SCAN+rVV10", "program": "dft", "energy_above_hull_meV_per_atom": 207, "magnetic_order": "ferromagnetic", "kind_of_order_is_decided_in_this_method": false}, "notes_on_the_results": {"notes": ["The anisotropy is not settled, since second variation comes out unstable, and self-consistent runs alone aren't made for an order of so low a symmetry. The finest k-mesh has 24 points, with a smearing of 0.05 eV. An unstable response may be the method's fault, or the calculated collinear order may be no minimum.", "The remaining notes are on the crystal's structure and ground state.", "The magnetic order is undecided, since the lowest states are too close to rank with confidence."]}, "run_times": {"this_calculation": ["r²SCAN single point with force-theorem magnetic anisotropy, stopped by an error, 3 runs (70 atoms, 24 k-points, spin-polarised): 1.9 to 3.4 min each on 16 vCPUs (AMD EPYC), summing to 7.5 min.", "r²SCAN single point (70 atoms, 24 k-points, spin-polarised): 43 s on 16 vCPUs (AMD EPYC).", "pymatgen, Ewald sums of magnetic dipoles: 1 s on 4 vCPUs (AMD EPYC).", "Together these used 2.2 vCPU-hours."]}}